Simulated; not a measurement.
{"formula": "Sr3Pt2Sn3", "space_group": "Cmcm", "property": "relaxed structure and formation energy", "method": {"name": "r²SCAN", "program": "our DFT code", "known_error": "On alloys and other crystals with few anions or none in our tests, it missed measured formation enthalpies by 0.05 eV per atom and volumes by 1.5% on average. Its competing phases and elements may have used any of our builds. Put on one zero, their energies agreed within 0.13 meV per atom in nine of ten, but about one magnetic run in fifty ended in another state."}, "notes": ["A learned potential took the relaxation's first steps, and DFT finished it. No distortion of lower symmetry was looked for, except any that an order of spins or orbitals brings, so the crystal may be unstable against one.", "The values with spin–orbit coupling rest on a further run, with no atom moved. All the others leave it out. In our tests on six compounds, our DFT code and VASP differed by 0.01 eV per atom on average in the coupling's effect on the formation energy.", "The hull is built from a list of measured and predicted phases of these elements, in the same method. Most of those were relaxed by a learned potential and then loosely by DFT, which in a few left the potential's cell as it was.", "In our tests the cohesive energies of 22 transition metals missed by 0.4 eV per atom on average, and a compound carries its elements' errors in proportion.", "The states at the Fermi level are averaged over about 0.1 eV.", "A label such as Sr1 counts that element's sites, in the structure's order.", "The formation energy is relative to fcc Sr (ferromagnetic in r²SCAN, unlike the real metal; the moments lower that metal by about 8 meV per Sr atom), fcc Pt and grey Sn.", "Our list of phases has no other structure of this formula, so none was compared.", "r²SCAN puts grey tin, the reference for Sn, about 0.1 eV per atom too far below white tin, the metal (against the real difference in Mehl et al., arXiv:2010.07168). So a metal's formation energy can be about 0.1 eV too high for each Sn atom, as our fit to measured intermetallics also finds, with a wide scatter. That changes its energy above the hull only where elemental Sn is a competing phase."], "structure": {"cell": {"a": 4.695, "b": 11.563, "c": 16.105}, "sites": [["Sr", "4c", 0, 0.1389, 0.25], ["Sr", "8f", 0, 0.4274, 0.1106], ["Pt", "8f", 0, 0.287, 0.6044], ["Sn", "4c", 0, 0.8382, 0.25], ["Sn", "8f", 0, 0.1452, 0.0361]], "relaxed_in": "r²SCAN", "before_relaxation": {"source": "a calculated one from the Alexandria database", "space_group": "Cmcm", "cell": {"a": 4.736, "b": 11.54, "c": 16.202}, "sites": [["Sr", "4c", 0, 0.1388, 0.25], ["Sr", "8f", 0, 0.4269, 0.1111], ["Pt", "8f", 0, 0.2876, 0.6046], ["Sn", "4c", 0, 0.8388, 0.25], ["Sn", "8f", 0, 0.1429, 0.0356]]}}, "values": {"formation_energy_eV_per_atom": -0.874, "energy_above_hull_meV_per_atom": 25, "cohesive_energy_eV_per_atom": 4.19, "band_gap_eV": 0.0, "states_at_fermi_level_per_eV_per_atom": 0.62, "unenhanced_sommerfeld_coefficient_mJ_per_K2_per_mol_of_atoms": 1.46, "density_g_per_cm3": 7.67, "volume_Å3_per_atom": 27.32, "magnetic_order": "none", "formation_energy_with_spin_orbit_eV_per_atom": -0.86, "band_gap_with_spin_orbit_eV": 0.0, "states_at_fermi_level_with_spin_orbit_per_eV_per_atom": 0.61, "dimensions_of_bonding": 3, "is_polar": false, "nearest_neighbours_Å": {"Pt–Sn": 2.71, "Sr–Sn": 3.29, "Sr–Pt": 3.3}, "neighbours": {"Sr1": "5 Sn (2 at 3.29, 2 at 3.45 and 1 at 3.48 Å), 4 Pt at 3.43 Å and 6 Sr (2 at 4.02 and 4 at 4.07 Å)", "Sr2": "4 Pt (1 at 3.30, 2 at 3.42 and 1 at 3.83 Å), 7 Sn at 3.41 to 3.65 Å and 4 Sr (1 at 3.94, 1 at 4.02 and 2 at 4.07 Å)", "Pt": "4 Sn (2 at 2.71, 1 at 2.76 and 1 at 2.79 Å) and 5 Sr (1 at 3.30, 2 at 3.42 and 2 at 3.43 Å)", "Sn1": "2 Pt at 2.76 Å (117° apart) and 7 Sr (2 at 3.29, 4 at 3.41 and 1 at 3.48 Å)", "Sn2": "3 Pt (2 at 2.71 and 1 at 2.79 Å), 6 Sr at 3.44 to 3.65 Å and 3 Sn (1 at 3.55 and 2 at 3.57 Å)"}, "lowest_mixture_of_other_formulas": [{"formula": "SrPtSn", "space_group": "Pnma", "share_of_atoms": 0.75, "formation_energy_eV_per_atom": -0.934, "structure_is_from": "the Materials Project"}, {"formula": "SrSn", "space_group": "Cmcm", "share_of_atoms": 0.25, "formation_energy_eV_per_atom": -0.795, "structure_is_from": "the Materials Project"}], "energy_above_that_mixture_meV_per_atom": 25}, "notes_on_the_results": {"notes": ["The relaxed crystal is itself among the listed phases, one from Alexandria.", "No moments survive from a start with parallel spins."]}, "run_times": {"relaxation_and_ground_state": ["The learned potential PET-MAD, first guess at the structure, which DFT may not use (16 atoms): 10 s on 4 vCPUs (AMD EPYC).", "Our DFT code, r²SCAN single point, 3 runs (16 atoms): from 29 s (96 k-points, light settings) to 57 s (96 k-points, spin-polarised, light settings) on 4 vCPUs (Intel Xeon), summing to 2.2 min.", "Our DFT code, r²SCAN single point (16 atoms, 288 k-points): 11 s on 16 vCPUs (AMD EPYC).", "Our DFT code, r²SCAN relaxation (16 atoms, 96 k-points, 6 steps): 48 s on 4 vCPUs (Intel Xeon 6975P-C).", "Our DFT code, r²SCAN single point with band energies (16 atoms, 120 k-points, bands at 112 k-points): 74 s on 4 vCPUs (Intel Xeon 6975P-C).", "Our DFT code, r²SCAN single point with density of states (16 atoms, 54 k-points, 432-point k-mesh for the density of states): 35 s on 4 vCPUs (Intel Xeon 6975P-C).", "Our DFT code, r²SCAN+SOC single point with density of states (16 atoms, 54 k-points, 432-point k-mesh for the density of states): 93 s on 16 vCPUs (Intel Xeon).", "Together these used 48 vCPU-minutes."]}}